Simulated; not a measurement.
{"formula": "LaZn2Sn2", "space_group": "I4/mmm", "property": "Mössbauer parameters", "of": {"nucleus": "119Sn"}, "method": {"name": "r²SCAN", "program": "dft", "known_error": "In our tests its isomer shifts missed 27 measured ones by 0.12 mm/s on average, and its splittings were typically a quarter off, and too large for tin(II)."}, "notes": ["The parameters are for atoms at rest. Velocities are for the γ ray of 23.87 keV. The splitting has the sign of eQVzz, for the excited level's tabulated quadrupole moment Q of −132 mb (Stone, IAEA, INDC(NDS)-0833, 2021).", "The isomer shift is against CaSnO₃ or SnO₂, from the density at the nucleus by a straight line that is fitted to the measured shifts of 27 sites. How well it ranks similar crystals hasn't been tested.", "Spin–orbit coupling is left out, which can move the gradients at and beside Sn. In our tests it moved some heavy elements' by next to nothing, and Bi's in Bi₂Se₃ by over half."], "structure": {"cell": {"a": 4.69, "c": 10.69}, "sites": [["La", "2a", 0, 0, 0], ["Zn", "4e", 0, 0, 0.389], ["Sn", "4d", 0, 0.5, 0.25]], "relaxed_in": "r²SCAN", "starting_structure": "a calculated one from the Alexandria database"}, "values": {"sites": {"Sn": {"isomer_shift_mm_per_s": 2.17, "quadrupole_splitting_mm_per_s": 1.41, "Vzz_1e21_V_per_m2": -17.0, "asymmetry": 0, "Vzz_axis": "along c"}}}, "ground_state": {"method": "r²SCAN", "program": "dft", "energy_above_hull_meV_per_atom": 53, "magnetic_order": "none"}, "notes_on_the_results": {"notes": ["By Löwdin's projections, Sn's valence shell holds 1.59 s and 3.19 p electrons, of which the p orbital along the axis of Vzz holds 1.24 electrons, and the two across it 0.98 each on average. These counts move charge from anions to cations, so they compare only between sites with like neighbours, and to about 0.03 electron. In our tests such counts followed large changes of a gradient, but not always those of about 10%. In a few test crystals an s electron was worth about +3.6 mm/s of shift, and a p electron −0.4."]}, "run_times": {"this_property": ["r²SCAN single point with electric field gradients (5 atoms, 3,888 k-points): 18 s on 16 vCPUs (Intel Xeon).", "r²SCAN single point with electric field gradients (5 atoms, 1,600 k-points): 19 s on 4 vCPUs (Intel Xeon).", "r²SCAN single point (5 atoms, 864 k-points): 46 s on 4 vCPUs (Intel Xeon).", "Together these used 9.1 vCPU-minutes."]}}